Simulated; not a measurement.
{"formula": "La2Pd3Ge3", "space_group": "Pmmn", "property": "optical response and colour of a metal", "method": {"name": "r²SCAN", "program": "dft", "known_error": "In our tests on 21 metals, its reflectance near 633 nm missed the measured one by 4 percentage points in the median, but by 19 to 28 in copper, TiN and AuAl₂, and in an earlier test by 38 in VN."}, "notes": ["The spectrum is that of independent particles, without local fields or spin–orbit coupling. The free electrons' damping isn't calculated, but taken as 0.1 eV. The transitions between bands are smeared by 0.1 eV, and their lifetimes, which would smooth peaks and dips, are left out.", "A reflectance is a flat surface's at normal incidence, and the colour is that of its mirror reflection in daylight. They and ε are means over polarisations. The film is free-standing and has that mean ε, and the sunlight is AM1.5G. The sphere is far smaller than the wavelength, and a value for a range is a mean over photon energy.", "r²SCAN misplaces the f levels of La, so the transitions from or to them are unreliable.", "The lowest plasmon is taken as the first energy at which ε₁ rises through zero with an ε₂ under 2, or under 5 if that zero is sharp. The strongest peak of energy loss can lie far higher. Over 8 eV ε₁ often grazes zero, so the plasmon can be many eV wide, and another zero could have counted. Its energy hasn't been tested against measurement."], "values": {"unscreened_plasma_energy_of_free_electrons_eV": 3.6, "least_unscreened_plasma_energy_over_polarisations_eV": 2.8, "polarisation_of_plasmon_and_onset": "along b", "lowest_plasmon_eV": 12.99, "interband_onset_eV": null, "reflectance_percent": {"450 nm": 39, "550 nm": 39, "633 nm": 43, "650 nm": 45}, "permittivity_at_633_nm": {"ε1": 0.23, "ε2": 10}, "interband_ε2": {"0.5 eV": 66, "0.75 eV": 34, "1 eV": 25, "1.25 eV": 17, "1.5 eV": 13, "2 eV": 10, "3 eV": 10, "5 eV": 8.4}, "colour_CIELAB": {"L*": 69, "a*": 3, "b*": 2, "C*": 3}, "sunlight_absorbed_by_an_opaque_piece_percent": 47, "daylight_through_a_10_nm_film_percent": 41, "width_of_hyperbolic_range_eV": 0.0, "absorption_of_a_small_sphere_in_water_um2_per_um3": {"400 to 700 nm": 20, "700 to 1350 nm": 8.4}, "mean_interband_ε2_from_800_to_2500_nm": 27}, "structure": {"origin_choice": 2, "cell": {"a": 4.296, "b": 4.362, "c": 17.756}, "sites": [["La", "2a", 0.25, 0.25, 0.1459], ["La", "2b", 0.25, 0.75, 0.3545], ["Pd", "2a", 0.25, 0.25, 0.5029], ["Pd", "2a", 0.25, 0.25, 0.7854], ["Pd", "2b", 0.25, 0.75, 1.0016], ["Ge", "2a", 0.25, 0.25, 0.9257], ["Ge", "2b", 0.25, 0.75, 0.574], ["Ge", "2b", 0.25, 0.75, 0.7161]], "relaxed_in": "r²SCAN", "starting_structure": "a guess, made by putting other elements into another crystal's structure, and relaxing or resizing it with learned potentials"}, "ground_state": {"method": "r²SCAN", "program": "dft", "energy_above_hull_meV_per_atom": 0, "magnetic_order": "none"}, "notes_on_the_results": {"notes": ["The free electrons' plasma energy is 3.60 eV (3.8 along a, 4.1 along b and 2.8 along c). The plasmon is given for light polarised along b, where the crystal conducts best. That polarisation's ε₁ first rises through zero at 1.95 eV, but with an ε₂ of 11 that is too damped to count as a plasmon. The lowest zero that is sharp, or has little loss, is the plasmon at 12.99 eV.", "For light polarised along b, the ε₂ of the transitions between bands is already over 1 at 0.3 eV, the lowest energy that is looked at, so no onset is given. A clear window, in which it stays under 1 just above the plasmon, is looked for only where the plasmon lies under 5 eV.", "At 633 nm, by axis, ε is 3.6 + 10i along a, 0.18 + 11i along b and −3.1 + 9.1i along c. Depending on the polarisation, it reflects 38% along a, 43% along b and 49% along c, a contrast of 11 points.", "The absorption of a small sphere of it in water has no strong, clear peak between 0.5 and 5 eV, but rises to 54 μm² per μm³ by 5 eV. The sphere's plasmon needs ε₁ near −3.5 and a small ε₂.", "From 1.46 eV to 2.27 eV, ε₁ is negative for one polarisation and positive for another, and that is the widest of several such stretches. But to count as hyperbolic it has to be larger in size than ε₂ in both, and no such range is 0.05 eV wide. Within that stretch it comes nearest at 1.95 eV, where ε is 3.6 + 10i along a, 0.06 + 11i along b and −3.3 + 9.1i along c."]}, "run_times": {"this_property": ["r²SCAN single point with independent-particle optics (16 atoms, 196 k-points, 98-point k-mesh for the optics, 295 bands, k·p interpolation between the k-points): 97 s on 16 vCPUs (AMD EPYC)."]}}